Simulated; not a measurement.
{"formula": "ZnTiO3", "space_group": "R3c", "property": "point defect", "of": {"defect": "Tm on Zn's site"}, "method": {"name": "HSE06 supercell at one k-point, with the atoms held where r²SCAN left them after a search in PBEsol, and corrected for its size, with the 4f electrons of Tm held in the core, as many as Tm³⁺ has", "program": "VASP 6.6.1, with our DFT code for the band gap and the permittivities, and pydefect 0.10.1 for the correction", "known_error": "This sort of defect wasn't checked systematically, but donors' levels deeper than 0.1 eV were 0.3 eV from measured ones on average, and anion vacancies' 0.5 eV; any level at which the 4f shell of Tm gains or loses an electron is missing, and so is any charge that needs one."}, "notes": ["Charges from +1 to −1 were calculated, in a supercell of 80 atoms whose images lie 10.2 Å apart. There, at one mean-value k-point, away from Γ, VASP relaxed eight defect structures with PBEsol, and then, with r²SCAN, the best at each charge that the defect held. A relaxation stops, often at its first step in the second functional, once it is predicted to gain under 4 meV more in the first or 8 meV in the second, and that gain is counted. One that runs out of steps may have up to 50 meV left. The size correction (after Kumagai and Oba) uses a static permittivity of 28 to 37 by axis.", "Only the nearest neighbours are listed, so longer bonds may be left out.", "In such a compound of Ti, HSE06's gap may be too wide as well as too narrow, and the levels' depths err with it.", "The remaining notes are on the crystal's structure and ground state.", "A real form can lie above another if it is made at high pressure or temperature. DFT can also misrank two forms, as r²SCAN puts rutile above anatase, and hcp Co above bcc.", "In a wide-gap oxide of Ti, V, Nb, Ta, Mo or W, the gap in r²SCAN is typically 0 to 15% below the measured edge of absorption, by our tests."], "caution": "Some of these results are doubtful; see the notes after them.", "values": {"host_band_gap_eV": 4.57, "stable_charges": null, "transition_levels": [{"charges": "+1/0", "above_valence_band_eV": null, "below_conduction_band_eV": null}]}, "structure": {"cell": {"a": 5.083, "c": 13.752}, "sites": [["Zn", "6a", 0, 0, 0], ["Ti", "6a", 0, 0, 0.2204], ["O", "18b", 0.0429, 0.3434, 0.2829]], "relaxed_in": "r²SCAN", "starting_structure": "a calculated one from the Materials Project"}, "ground_state": {"method": "r²SCAN", "program": "our DFT code", "energy_above_hull_meV_per_atom": 35, "magnetic_order": "none"}, "notes_on_the_results": {"notes": ["VASP then ran HSE06 on two of the defect's structures and on the perfect cell, with the atoms held. Those are the states that were stable in r²SCAN or might become so, and the hybrid hasn't tested any other charge. The valence-band top is the perfect cell's highest level, moved by r²SCAN's step from its k-point to the true top, and the gap of 4.6 eV is HSE06's by our DFT code.", "The study in r²SCAN has these doubts. An electron traps itself beside it by 0.56 eV, and in the perfect crystal by 0.46 eV, so the defect hardly binds it, and the energy and levels at a charge of 0 aren't counted. The hybrid ran only on its structures, so a level beside a charge of 0 isn't settled here either.", "As the Fermi level rises through the gap, the defect's charge seems to go from +1 to 0. (+1/0) isn't settled, and came out 3.90 eV above the valence-band top and 0.67 eV below the conduction-band bottom. No negative state was found to be stable in the gap (but no starting structure put a second electron into the first one's distortion).", "Counting from the valence-band top, the study from r²SCAN's energies, in the same gap, has (+1/0) at 4.01 eV. That study's energy at a charge of 0 isn't plain r²SCAN's, whose self-interaction tends to spread a carrier. The trapped electron's energy is taken from its orbital, as calculated in the same structure without that carrier. Not all of that study's levels are settled.", "At a charge of +1, it has 6 O at 2.13 to 2.29 Å, where Zn had 6 O at 2.01 to 2.24 Å. At a charge of 0, with one unpaired electron and 79% of the atoms' spin on one Ti, it has 6 O at 2.11 to 2.31 Å, where Zn had 6 O at 2.01 to 2.24 Å.", "With self-interaction taken out, the study in r²SCAN traps an electron 0.56 eV from the conduction-band bottom, at a charge of 0. Methods can differ by half an eV or more on such a carrier, even on one structure.", "The 4f electrons of Tm are held in the core, so any band edge, level or trapping that they would bring is left out. At a charge of −1 the extra electrons spread widely from each of the search's usual starting structures that settled in PBEsol, whose conduction band lies too low. A DX centre isn't ruled out.", "The remaining notes are on the crystal's structure and ground state.", "Another structure of this formula, one from the Materials Project in space group R-3, lies 26 meV per atom below the crystal."]}, "run_times": {"this_property": ["Our DFT code, r²SCAN single point (10 atoms, 108 k-points): 6 s on 4 vCPUs (Intel Xeon 6975P-C).", "Our DFT code, HSE06 single point with band energies (10 atoms, 4×4×4 k-mesh, bands at 2 k-points): 19 s on 16 vCPUs (AMD EPYC).", "Our DFT code, r²SCAN single point with band energies (10 atoms, 6×6×6 k-mesh, bands at 4 k-points): 11 s on 4 vCPUs (AMD EPYC).", "Our DFT code, r²SCAN DFPT Γ-point phonons, permittivity and Born charges with their ground state (10 atoms, 108 k-points, further k-points of its own for the field's response): 24 s on 4 vCPUs (AMD EPYC 9R45).", "pydefect, finite-size charge corrections, 16 runs: 2 to 3 s each on 4 vCPUs, summing to 39 s.", "Its runs, timed or not, include those on the perfect crystal, and the semilocal search for the defect's structures."]}}